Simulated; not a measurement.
{"formula": "GaN", "space_group": "P6_3mc", "property": "the optical frequencies, with the atoms that move in each", "method": {"name": "lattice dynamics at Γ, starting from the crystal as relaxed in PBE0", "program": "our DFT code", "run_in": "PBE0", "as_run": ["Our DFT code calculated the vibrations at Γ by perturbation theory in PBE0, for the relaxed crystal."], "in_general": "The harmonic frequencies at the zone centre of the primitive cell are calculated in the ground state's own method and magnetic order, for a metal or an insulator. They leave out the longitudinal shift, anharmonicity and the rest of the zone, so they can't show that a crystal is stable. Against 15 or more crystals' measurements, r²SCAN's and HSE06's highest frequency was typically 2 or 3% off, more if soft. Our DFT code gives the force constants, or VASP the forces on displaced atoms, from which our own scripts take them. The scripts impose the crystal's symmetry and the acoustic sum rule, and find the modes."}, "notes": ["Our DFT code calculated the vibrations at Γ by perturbation theory in PBE0, for the relaxed crystal."], "structure": {"cell": {"a": 3.184, "c": 5.176}, "sites": [["Ga", "2b", "1/3", "2/3", 0], ["N", "2b", "1/3", "2/3", 0.3772]], "relaxed_in": "PBE0", "starting_structure": "a calculated one from the Materials Project"}, "values": {"lowest_optical_vibration_at_Γ_in_cm⁻¹": 145, "highest_vibration_at_Γ_without_the_longitudinal_shift_in_cm⁻¹": 710}, "notes_on_the_results": {"notes": ["Optical vibrations at Γ in cm⁻¹, each with the element that has the largest share of its kinetic energy: 145 (×2, 89% Ga), 338 (100% Ga), 534 (83% N), 559 (×2, 83% N), 569 (×2, 89% N), 710 (100% N). In a polar crystal these are the transverse frequencies.", "Each element's frequency in cm⁻¹, if one of its atoms moved in every primitive cell, all in step, with the other atoms held, as a root mean square over sites and directions: Ga 251 and N 554. That leaves out the forces between an atom and its own copies, the nearest 3.2 Å away, so an atom that moved alone could be far faster. The root mean square of all the frequencies at Γ, with the three acoustic ones as zero, is 430 cm⁻¹."]}, "run_times": {"this_calculation": ["Our DFT code, PBE0 DFPT Γ-point phonons with their ground state (4 atoms, 486 k-points): 5.2 min on 16 vCPUs (Intel Xeon)."]}}